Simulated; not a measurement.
{"formula": "C6H12O2", "space_group": "P-1", "property": "point defect", "of": {"defect": "S on O's site", "site": ["O", "2i", 0.3467, 0.6984, 0.2997]}, "method": {"name": "r²SCAN+rVV10 supercell at one k-point, searched from several starting structures in PBEsol, corrected for its size, and set against HSE06's band edges", "program": "VASP 6.6.1, with our DFT code for the band edges and the permittivity, and pydefect 0.10.1 for the correction"}, "notes": ["Charges from +2 to −2 were calculated, in a supercell of 120 atoms whose images lie 9.3 Å apart. There, at one mean-value k-point, away from Γ, VASP relaxed 17 defect structures with PBEsol, and then, with r²SCAN+rVV10, the best at each charge that the defect held. A relaxation stops, often at its first step in the second functional, once it is predicted to gain under 4 meV more in the first or 8 meV in the second, and that gain is counted. One that runs out of steps may have up to 50 meV left. The size correction (after Kumagai and Oba) uses a static permittivity of 2.5 to 2.9 by axis. Of two sites it is on the one that is lowest at a charge of 0, by 0.44 eV in PBEsol. Its other charges were started only there, and on another site its levels may differ.", "An electron that might trap itself beside it wasn't sought. Only the nearest neighbours are listed, so longer bonds may be left out.", "The remaining notes are on the crystal's structure and ground state.", "In a crystal of molecules, the gap in r²SCAN+rVV10 was typically 35 to 45% narrower than by G₀W₀ in our tests."], "caution": "Some of these results are doubtful; see the notes after them.", "values": {"stable_charges": null, "transition_levels": null, "formation_energy_with_fermi_level_at_valence_band_top_eV": null, "formation_energy_with_fermi_level_in_mid_gap_eV": null}, "structure": {"cell": {"a": 4.697, "b": 7.407, "c": 9.674, "alpha": 100.47, "beta": 95.2, "gamma": 98.62}, "sites": [["C", "2i", 0.0385, 0.3184, 0.1473], ["C", "2i", 0.0726, 0.5388, 0.7459], ["C", "2i", 0.1604, 0.5754, 0.3672], ["C", "2i", 0.2009, 0.7831, 0.9696], ["C", "2i", 0.2587, 0.064, 0.6949], ["C", "2i", 0.4275, 0.1916, 0.617], ["H", "2i", 0.0715, 0.6615, 0.451], ["H", "2i", 0.1267, 0.8893, 0.0451], ["H", "2i", 0.0375, 0.0189, 0.6427], ["H", "2i", 0.1287, 0.2196, 0.2031], ["H", "2i", 0.1777, 0.4454, 0.8015], ["H", "2i", 0.2404, 0.61, 0.6933], ["H", "2i", 0.2183, 0.3886, 0.1014], ["H", "2i", 0.2626, 0.1288, 0.8057], ["H", "2i", 0.2816, 0.686, 0.0297], ["H", "2i", 0.2912, 0.487, 0.4146], ["H", "2i", 0.3842, 0.8516, 0.9255], ["H", "2i", 0.3632, 0.9411, 0.6905], ["O", "2i", 0.3467, 0.6984, 0.2997], ["O", "2i", 0.3732, 0.1954, 0.4923]], "relaxed_in": "r²SCAN+rVV10", "starting_structure": "a measured one from the Crystallography Open Database"}, "ground_state": {"method": "r²SCAN+rVV10", "program": "our DFT code", "energy_above_hull_meV_per_atom": 97, "magnetic_order": "none"}, "notes_on_the_results": {"notes": ["The band edges are HSE06's, by our DFT code, 7.1 eV apart. Aligned by the mean electrostatic potential, HSE06's valence-band top lies 0.86 eV below r²SCAN+rVV10's, and its conduction-band bottom 0.53 eV above r²SCAN+rVV10's, whose gap is 5.73 eV with the supercell's settings. Unless it is said below, a deep level stays put while those edges move, so its depth changes by that edge's shift.", "The defect's levels aren't settled, since at a charge of +2 and −2 the whole cell rearranged. Started from the same rearrangement, the perfect supercell gains nothing that matters in PBEsol, so the rearrangement is the defect's own, and reaches too far for this cell.", "The study goes on without counting those runs of the defect, so none of the numbers below is settled. That leaves no calculated state at a charge of +2, though one there may be stable. It may lie far lower, so any formation energy below may be far too high, and any charge beyond those that were calculated is a guess. As the Fermi level rises through the gap, the defect's charge goes from +1 to 0, then −1. (+1/0) lies 0.42 eV above the valence-band top and 6.70 eV below the conduction-band bottom. (0/−1) lies 6.67 eV above the valence-band top and 0.46 eV below the conduction-band bottom.", "At a charge of 0, it has 2 C at 1.75 to 1.80 Å, where O had 2 C at 1.34 to 1.45 Å, and lies 0.3 Å off the site. At a charge of −1, with one unpaired electron and 80% of the atoms' spin on one C and one O, it has 2 C at 1.81 Å, where O had 2 C at 1.34 to 1.45 Å, and lies 0.4 Å off the site. At a charge of +1, with one unpaired electron and 44% of the atoms' spin on one S, it has 2 C at 1.75 to 1.85 Å, where O had 2 C at 1.34 to 1.45 Å, and lies 0.3 Å off the site.", "Formation energy, not settled: −0.07 eV with the Fermi level in mid-gap (−0.50 eV at the valence-band top and −0.53 eV at the conduction-band bottom), with chemical potentials, counted from the elements at 0 K, of 0.00 eV for S and −2.56 eV for O, in equilibrium with elemental C, elemental S, solid CH₄ from the Materials Project and solid H₂O from the Materials Project. By these energies the crystal can't form from H₂ and O₂ at 1000 K and 1 bar (−0.71 eV for H and −1.10 eV for O), so, of the growths that its competing phases allow, the one that needs the least of those gases is taken, whether or not it is the best. Where the energy is below zero, the defect would form until it had moved the Fermi level. These energies put the crystal 97 meV per atom above its competing phases of other formulas, so it is taken as level with them, which narrows the chemical potentials' range or fixes them.", "At a charge of −1 the defect can capture a hole from the valence-band top, which frees 6.67 eV. Its luminescence isn't settled, since its levels aren't, so these numbers are only for information. The atoms then move, by 3.6 amu^½ Å in mass-weighted distance, and give 0.94 eV to phonons, so the emission peaks at 5.73 eV. Of that relaxation, 0.10 eV is the correction for the cell's size, mostly for the ions' polarisation beyond it. The motion and its forces are only those within the cell. By the forces that set off that motion, the phonons' mean energy is 109 meV, and so the Huang–Rhys factor is 8.6. That makes the band 0.75 eV wide at half its height in the cold, and 0.76 eV at 300 K. The two states' parabolas cross 8.8 eV up, which is the classical barrier to capture without light. Any error in HSE06's gap passes into these energies.", "At a charge of +2 and −2 at least one starting structure didn't settle, or rearranged the whole cell, and is left out. (+1/0) lies inside r²SCAN+rVV10's own valence band, and is in the gap only if it really stays put while that edge moves to HSE06's.", "These further numbers aren't settled. States at a charge of +2 and −2 aren't counted, since the whole cell rearranged. If they are counted, then by r²SCAN+rVV10's own states, at +2, +1, 0, −1 and −2, (+2/0) lies 0.59 eV above the valence-band top, and the uncounted state at a charge of −2 misses being stable by 1.12 eV.", "The remaining notes are on the crystal's structure and ground state.", "Its volume ends 8% smaller than in the measured structure from which it began. The calculation leaves out thermal and zero-point expansion.", "Another structure of this formula, a measured one (COD 4502413) in space group P2_1/c, made of separate C₆H₁₂O₂ molecules whose atoms are bonded differently, lies 6 meV per atom below the crystal."], "on_the_method": {"known_error": "This sort of defect wasn't checked systematically, but donors' levels deeper than 0.1 eV were 0.4 eV from measured ones on average, and anion vacancies' 0.6 eV; formation energies were 0.5 eV off for Schottky and Frenkel pairs, nearly all in halides, and a like calculation of neutral oxygen vacancies was 0.8 eV off."}}, "run_times": {"this_property": ["Our DFT code, r²SCAN single point, 2 runs (40 atoms): 5 s (30 k-points) and 6 s (140 k-points) on 16 vCPUs (AMD EPYC).", "Our DFT code, r²SCAN single point with band energies, 3 runs (40 atoms): from 8 s (30 k-points, bands at 138 k-points) to 11 s (72 k-points, bands at 4 k-points) on 16 vCPUs, summing to 27 s.", "Our DFT code, HSE06 single point with band energies (40 atoms, 20 k-points, bands at 4 k-points): 3.4 min on 16 vCPUs (Intel Xeon).", "Our DFT code, r²SCAN DFPT Γ-point phonons, permittivity and Born charges with their ground state (40 atoms, 30 k-points, further k-points of its own for the field's response): 73 s on 16 vCPUs (Intel Xeon).", "pydefect, finite-size charge corrections, 21 runs: 2 to 3 s each on 4 vCPUs (Intel Xeon), summing to 44 s.", "Its runs, timed or not, include those on the perfect crystal, and any on an element, but not those behind its hull of competing phases."]}}